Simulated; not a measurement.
{"formula": "SmCoSi2", "space_group": "Cmcm", "property": "optical response and colour of a metal", "method": {"name": "r²SCAN", "program": "our DFT code", "known_error": "In our tests on 21 metals, its reflectance near 633 nm missed the measured one by 4 percentage points in the median, but by 19 to 28 in copper, TiN and AuAl₂, and in an earlier test by 38 in VN."}, "notes": ["The spectrum is that of independent particles, without local fields or spin–orbit coupling. The free electrons' damping isn't calculated, but taken as 0.1 eV. The transitions between bands are smeared by 0.1 eV, and their lifetimes, which would smooth peaks and dips, are left out.", "A reflectance is a flat surface's at normal incidence, and the colour is that of its mirror reflection in daylight. They and ε are means over polarisations. The film is free-standing and has that mean ε, and the sunlight is AM1.5G. The sphere is far smaller than the wavelength, and a value for a range is a mean over photon energy. The dip is the lowest clear local minimum from 390 to 750 nm, and its place is only rough.", "The 4f electrons of Sm are held in the core, so every transition from or to them is missing.", "The lowest plasmon is taken as the first energy at which ε₁ rises through zero with an ε₂ under 2, or under 5 if that zero is sharp. The strongest peak of energy loss can lie far higher. Over 8 eV ε₁ often grazes zero, so the plasmon can be many eV wide, and another zero could have counted. Its energy hasn't been tested against measurement.", "The remaining notes are on the crystal's structure and ground state.", "A real form can lie above another if it is made at high pressure or temperature. DFT can also misrank two forms, as r²SCAN puts rutile above anatase, and hcp Co above bcc.", "Sm is calculated as trivalent, with its 4f electrons held in the core, so their moment and levels are left out. Its PAW file is pslibrary's, regenerated with an added f projector that was set by agreement with VASP.", "r²SCAN puts the magnetic metals Cr, Fe and Co too low in energy beside many of their compounds, so one that has been made can seem unstable, most of all where that element is among its competing phases."], "values": {"unscreened_plasma_energy_of_free_electrons_eV": 4.52, "least_unscreened_plasma_energy_over_polarisations_eV": 2.71, "polarisation_of_plasmon_and_onset": "along c", "lowest_plasmon_eV": 16.71, "interband_onset_eV": null, "reflectance_percent": {"450 nm": 40, "550 nm": 41, "633 nm": 41, "650 nm": 43}, "permittivity_at_633_nm": {"ε1": 2.7, "ε2": 11}, "dip_in_reflectance": {"wavelength_nm": 430, "reflectance_percent": 39}, "interband_ε2": {"0.5 eV": 42, "0.75 eV": 33, "1 eV": 22, "1.25 eV": 17, "1.5 eV": 14, "2 eV": 11, "3 eV": 12, "5 eV": 10}, "colour_CIELAB": {"L*": 70, "a*": 0, "b*": 1, "C*": 1}, "sunlight_absorbed_by_an_opaque_piece_percent": 47, "daylight_through_a_10_nm_film_percent": 36, "width_of_hyperbolic_range_eV": 0.0, "absorption_of_a_small_sphere_in_water_um2_per_um3": {"400 to 700 nm": 16, "700 to 1350 nm": 8.2}, "mean_interband_ε2_from_800_to_2500_nm": 24}, "structure": {"cell": {"a": 4.096, "b": 16.216, "c": 4.013}, "sites": [["Sm", "4c", 0, 0.1077, 0.25], ["Co", "4c", 0, 0.319, 0.25], ["Si", "4c", 0, 0.4565, 0.25], ["Si", "4c", 0, 0.75, 0.25]], "relaxed_in": "r²SCAN", "starting_structure": "a calculated one from the Materials Project"}, "ground_state": {"method": "r²SCAN", "program": "our DFT code", "energy_above_hull_meV_per_atom": 15, "magnetic_order_without_4f_moments": "none"}, "notes_on_the_results": {"notes": ["The free electrons' plasma energy is 4.52 eV (4.8 along a, 2.7 along b and 5.5 along c). The plasmon is given for light polarised along c, where the crystal conducts best. That polarisation's ε₁ first rises through zero at 2.01 eV, but with an ε₂ of 8.9 that is too damped to count as a plasmon. The lowest zero that is sharp, or has little loss, is the plasmon at 16.71 eV.", "Up to 8 eV, the mean ε₂ of the transitions between bands has a local peak of 14 at 3.3 eV. For light polarised along c, the ε₂ of the transitions between bands is already over 1 at 0.3 eV, the lowest energy that is looked at, so no onset is given. A clear window, in which it stays under 1 just above the plasmon, is looked for only where the plasmon lies under 5 eV.", "At 633 nm, by axis, ε is 2.7 + 8.7i along a, 6.5 + 15i along b and −1.0 + 9.0i along c. Depending on the polarisation, it reflects 35% along a, 44% along b and 43% along c, a contrast of 9 points.", "The absorption of a small sphere of it in water has no strong, clear peak between 0.5 and 5 eV, but rises to 44 μm² per μm³ by 5 eV. The sphere's plasmon needs ε₁ near −3.5 and a small ε₂.", "From 3.60 eV to 5.92 eV, ε₁ is negative for one polarisation and positive for another, and that is the widest of several such stretches. But to count as hyperbolic it has to be larger in size than ε₂ in both, and no such range is 0.05 eV wide. Within that stretch it comes nearest at 4.24 eV, where ε is 3.5 + 11i along a, −1.4 + 11i along b and 1.1 + 11i along c.", "The remaining notes are on the crystal's structure and ground state.", "The crystal lies 15 meV per atom above another structure of this formula, one from our own calculations in space group Pmmn."]}, "run_times": {"this_property": ["Our DFT code, r²SCAN single point with independent-particle optics (8 atoms, 448 k-points, 61 empty bands): 15 min on 4 vCPUs (AMD EPYC)."]}}